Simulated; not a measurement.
{"series": "Decomposition of Al(CH3)Br(L) in the gas", "what_changes": "the ligand L", "about": "These values are gathered from the members' own records, and the series may have further members that aren't given here. A pair of members is compared in the methods that have both. The methods disagree on it if two put it in opposite orders, each by more than any stated margin, and it's otherwise too close to tell if one is within that margin. Signs are counted likewise. A percentage is null where the mean size is within the margin. Agreement between methods doesn't show that they're right.", "quantities": [{"quantity": "log10 of the forward rate per second of the first step of decomposition, or of a ceiling on it, at 300 °C", "methods_and_checks": ["Single points in Gaussian bases in the DFT code, on PBE0-D3(BJ) structures, for the single steps that a search with the learned potential OrbMol-v2 found likeliest. Saddles have transition-state theory's rates, and bonds that break without one a ceiling, from rejoining at every collision. The rates are for 10 Pa of the vapour in 100 Pa of N2, and are forward ones alone, so less is lost where the products rejoin. Surfaces, chains and routes of several steps aren't counted, and can be far faster. Against 5 measured rates of silanes' and aluminium alkyls' eliminations at high pressure, the rates were off by a mean factor of 18.1 in ωB97M-V, 19.8 in PBE0-D3(BJ) and 86.0 in r²SCAN-D4. As free-energy barriers, in ωB97M-V, 8 differences between them of over 0.2 eV (0.68 on average) were 29% off, and 100% had the right sign. So ωB97M-V missed our pass mark (tenfold, with differences under 50% off and 85% right in sign). No transition metal's rate was checked, nor the slowing at low pressure."], "members": [{"member": "Al(CH3)BrCl", "note": "In ωB97M-V at 300 °C the fastest is Al(CH3)BrCl → AlBrCl + CH3, which has only a ceiling. It's for single molecules, with no oligomer counted. Its own record has doubts.", "ωB97M-V": -14.7, "PBE0-D3(BJ)": -12.9, "r²SCAN-D4": -11.8, "ωB97M(2)": -14.4, "CCSD(T)": -13.9}, {"member": "AlH(CH3)Br", "note": "In ωB97M-V at 300 °C the fastest is AlH(CH3)Br → Al(CH3) + HBr, which has the rate of its saddle. It's for single molecules, with no oligomer counted.", "ωB97M-V": -12.6, "PBE0-D3(BJ)": -10.7, "r²SCAN-D4": -10.8, "ωB97M(2)": -13.1, "CCSD(T)": -12.4}], "agreement": {"margin": 0.5, "all methods": {"on_each_member's_sign": {"agree": 2, "disagree": 0}, "on_each_pair's_order": {"agree": 1, "disagree": 0}}, "PBE0-D3(BJ) against ωB97M-V": {"on_each_member's_sign": {"agree": 2, "disagree": 0}, "on_each_pair's_order": {"agree": 1, "disagree": 0}, "mean_difference": 1.85, "mean_absolute_difference_as_percent_of_the_mean_size": 13.6, "mean_absolute_difference_in_changes_between_members_as_percent_of_their_mean_size": 4.8}, "r²SCAN-D4 against ωB97M-V": {"on_each_member's_sign": {"agree": 2, "disagree": 0}, "on_each_pair's_order": {"agree": 1, "disagree": 0}, "mean_difference": 2.35, "mean_absolute_difference_as_percent_of_the_mean_size": 17.2, "mean_absolute_difference_in_changes_between_members_as_percent_of_their_mean_size": 52.4}, "ωB97M(2) against ωB97M-V": {"on_each_member's_sign": {"agree": 2, "disagree": 0}, "on_each_pair's_order": {"agree": 1, "disagree": 0}, "mean_difference": -0.1, "mean_absolute_difference_as_percent_of_the_mean_size": 2.9, "mean_absolute_difference_in_changes_between_members_as_percent_of_their_mean_size": 38.1}, "CCSD(T) against ωB97M-V": {"on_each_member's_sign": {"agree": 2, "disagree": 0}, "on_each_pair's_order": {"agree": 1, "disagree": 0}, "mean_difference": 0.5, "mean_absolute_difference_as_percent_of_the_mean_size": 3.7, "mean_absolute_difference_in_changes_between_members_as_percent_of_their_mean_size": 28.6}}}]}